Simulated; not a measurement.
{"formula": "LiGeBO4", "space_group": "I-4", "property": "point defect", "of": {"defect": "Pm on Li's site"}, "method": {"name": "r²SCAN supercell at one k-point, searched from several starting structures in PBEsol, corrected for its size, and set against HSE06's band edges, with the 4f electrons of Pm held in the core, as many as Pm³⁺ has", "program": "VASP 6.6.1, with our DFT code for the band edges and the permittivity, and pydefect 0.10.1 for the correction", "known_error": "This sort of defect wasn't checked systematically, but donors' levels deeper than 0.1 eV were 0.4 eV from measured ones on average, and anion vacancies' 0.6 eV; any level at which the 4f shell of Pm gains or loses an electron is missing, and so is any charge that needs one; formation energies were 0.5 eV off for Schottky and Frenkel pairs, nearly all in halides, and a like calculation of neutral oxygen vacancies was 0.8 eV off."}, "notes": ["Charges from +2 to 0 were calculated, in a supercell of 91 atoms whose images lie 10.1 Å apart. There, at one mean-value k-point, away from Γ, VASP relaxed eleven defect structures with PBEsol, and then, with r²SCAN, the best at each charge that the defect held. A relaxation stops, often at its first step in the second functional, once it is predicted to gain under 4 meV more in the first or 8 meV in the second, and that gain is counted. One that runs out of steps may have up to 50 meV left. The size correction (after Kumagai and Oba) uses a static permittivity of 6.0 to 6.9 by axis.", "The remaining notes are on the crystal's structure and ground state.", "The gap in r²SCAN is typically 20 to 30% too narrow, by our tests."], "caution": "Some of these results are doubtful; see the notes after them.", "values": {"host_band_gap_eV": 6.79, "stable_charges": [2, 0], "further_charges_may_be_stable": true, "transition_levels": [{"charges": "+2/0", "above_valence_band_eV": 4.42, "below_conduction_band_eV": 2.36}], "formation_energy_with_fermi_level_at_valence_band_top_eV": {"+2": -4.17, "+1": 0.69, "0": 4.67}, "formation_energy_with_fermi_level_in_mid_gap_eV": 2.61, "growth_for_these_energies": {"favours_the_defect": "most", "chemical_potentials_from_elements_at_0_K_eV": {"Pm": -5.79, "Li": -2.3}, "in_equilibrium_with": ["elemental Ge", "solid GeO₂ from the Materials Project", "solid PmBO₃ (structure by analogy)"]}, "capture_of_a_carrier": {"charge_before": 0, "captures": "hole", "zero_phonon_line_eV": 3.98, "relaxation_energy_eV": 1.54, "mean_phonon_energy_meV": 65, "huang_rhys_factor": 23.7, "classical_barrier_to_nonradiative_capture_eV": 0.97, "emission_peak_if_radiative_eV": 2.45, "emission_width_at_300_K_eV": 0.81}}, "structure": {"cell": {"a": 4.496, "c": 6.909}, "sites": [["Li", "2a", 0, 0, 0], ["Ge", "2b", 0, 0, 0.5], ["B", "2c", 0, 0.5, 0.25], ["O", "8g", 0.1706, 0.287, 0.3679]], "relaxed_in": "r²SCAN", "starting_structure": "a measured one from the Crystallography Open Database"}, "ground_state": {"method": "r²SCAN", "program": "our DFT code", "energy_above_hull_meV_per_atom": 0, "magnetic_order": "none"}, "notes_on_the_results": {"notes": ["Aligned by the mean electrostatic potential, HSE06's valence-band top lies 0.88 eV below r²SCAN's, and its conduction-band bottom 0.38 eV above r²SCAN's, whose gap is 5.52 eV with the supercell's settings. Unless it is said below, a deep level stays put while those edges move, so its depth changes by that edge's shift.", "The level (+2/0) takes more than one electron at once (negative U), and there the charge +1 lies 0.44 eV higher.", "At a charge of +2, it has 4 O at 2.23 Å, where Li had 4 O at 1.99 Å. At a charge of 0, it has 6 O at 2.21 to 2.64 Å, where Li had 4 O at 1.99 Å, and lies 0.3 Å off the site, and one O atom has moved 1.0 Å towards the defect's site.", "At a charge of 0 the defect can capture a hole from the valence-band top, which frees 3.98 eV. The atoms then move, by 4.0 amu^½ Å in mass-weighted distance, and give 1.54 eV to phonons, so the emission peaks at 2.45 eV. Of that relaxation, 0.27 eV is the correction for the cell's size, mostly for the ions' polarisation beyond it. The motion and its forces are only those within the cell. By the forces that set off that motion, the phonons' mean energy is 65 meV, and so the Huang–Rhys factor is 24. That makes the band 0.74 eV wide at half its height in the cold, and 0.81 eV at 300 K. The two states' parabolas cross 0.97 eV up, which is the classical barrier to capture without light. Any error in HSE06's gap passes into these energies. This capture is at the level (+1/0), 3.98 eV above the valence-band top and 2.80 eV below the conduction-band bottom. That isn't among the levels above, since the state at a charge of +1 misses being stable by 0.44 eV where it comes nearest. In that state, with one unpaired electron and 74% of the atoms' spin on one Ge and two O, it has 6 O at 2.20 to 2.66 Å, where Li had 4 O at 1.99 Å, and lies 0.3 Å off the site. Stiff modes rule the phonons' mean energy, so the Huang–Rhys factor is a lower bound. This isn't the light of a transition within Pm's own d or f shells, which wasn't calculated. The hole is taken from its band's edge, though by this method it first traps itself in this crystal, by 1.03 eV, which would lower the zero-phonon line by as much. In our tests in GaN, this method's emission peaks were 0.15 to 0.9 eV too low.", "The 4f electrons of Pm are held in the core, so any band edge, level or trapping that they would bring is left out. No run was made at a negative charge, since the search stops where PBEsol shows no level of the defect's own for more electrons, so such a state isn't ruled out.", "O₂ is taken as no richer than at 1000 K and 1 bar, and all else is at 0 K. With the Fermi level less than 2.09 eV above the valence-band top its energy is below zero, so it would form until it had pushed the Fermi level back.", "The size correction reaches 1.6 eV, so the energy at a charge of +2 is less sure. Only the nearest neighbours are listed, so longer bonds may be left out. HSE06 often makes so wide a gap too narrow, by a few tenths of an eV or, in the widest, by over 2 eV, so levels may lie further from one edge or both than is given, and one just inside the true gap may be missed. The edges' error also passes into the formation energies of charged states, and of those with a shallow or localised carrier."]}, "run_times": {"this_property": ["Our DFT code, r²SCAN single point (7 atoms, 5×5×5 k-mesh): 3 s on 4 vCPUs (AMD EPYC 9R45).", "Our DFT code, HSE06 single point with band energies (7 atoms, 75 k-points, bands at 3 k-points): 15 s on 16 vCPUs (AMD EPYC).", "Our DFT code, r²SCAN single point with band energies (7 atoms, 245 k-points, bands at 4 k-points): 6 s on 4 vCPUs (AMD EPYC).", "Our DFT code, r²SCAN DFPT Γ-point phonons, permittivity and Born charges with their ground state (7 atoms, 5×5×5 k-mesh, further k-points of its own for the field's response): 13 s on 4 vCPUs (AMD EPYC 9R45).", "pydefect, finite-size charge corrections, 11 runs: 2 to 3 s each on 4 vCPUs (Intel Xeon), summing to 25 s.", "Its runs, timed or not, include those on the perfect crystal, and any on an element, but not those behind its hull of competing phases."]}}